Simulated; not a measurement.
{"material": "amorphous Sc₀.₇Y₀.₃O₁.₅ on 4H-SiC", "family": "amorphous insulators on GaN and silicon carbide", "design": {"channel": "4H-SiC", "host": "Sc", "guest": "Y", "share": 0.3, "nitrogen": 0}, "what": "one periodic stack of amorphous Sc₀.₇Y₀.₃O₁.₅ and 4H-SiC(0001), with two interfaces", "formula": "Sc28Y12C120H24O72Si120", "method": "Quenched from the melt with the learned potential PET-MAD, and partly relaxed in r²SCAN with the channel's inner planes held. The barriers use this stack's line-up, HSE06 edges for the channel, and dielectric-dependent PBE0 edges for the vibrating glass. The channel is two mirrored halves, whose backs are capped with hydrogen and face each other across a gap.", "check_against_measurements": {"summary": "Barriers for holes were compared with 18 photoemission values from three groups, mostly of simple oxides on GaN. A change of insulator within one group's values was 0.63 eV off, against 1.03 eV for predicting no change, but among the metal oxides alone it was hardly better than predicting no change. Barriers for electrons failed the same check (1.6 eV off, no better than no change), and oxynitrides, the interface's own dipole and the other properties are unchecked.", "properties": {"barrier for holes": {"bar": "missed, with an error in a change of 0.63 eV, where 0.5 was allowed and predicting no change gives 1.03", "least_change_taken_as_resolved": "0.65 eV"}}, "failed": {"barrier for electrons": "an error in a change of 1.63 eV, against a bar of 0.50 and 1.60 for predicting no change"}}, "known_limit": "Against 12 measured cases on GaN and SiC, ten of this method's conduction edges were within about 0.8 eV, as often high as low. MgO's was about 3 eV too low, and that of an oxide of Al and Ti 1.5 eV too high. So a change in the barrier for electrons between insulators was no better than predicting none.", "caveats": ["By our own rule, a cell is partly crystallised if its cations' strongest Bragg peak is over half a perfect crystal's. Glassy ones have 0.15 to 0.4 of it, and some lie between.", "The hybrid's gaps of these glasses can miss those of real films by about 2 eV either way. Silica's is 9.9 eV against a measured 8.9 (Afanas'ev and Stesmans, 2000), and MgO's barriers on GaN are 2.3 eV for holes and 0.1 for electrons, against a measured 1.2 and 2.8 (Supardan and colleagues, 2019)."], "quench_ps": 13.8, "partly_crystallised": false, "strongest_bragg_peak_of_the_cations": 0.405, "barriers_ev": {"electrons": 0.505, "holes": 2.182}, "r2scan_gap_at_one_k_point_ev": 2.242, "largest_force_left_ev_angstrom": 0.04, "structure_from_learned_potential": {"lattice_angstrom": [[9.228, 5.328, 0.0], [-9.228, 5.328, 0.0], [0.0, 0.0, 43.907]], "sites_fractional": [["Si", 0.0019, 0.5033, 0.6246], ["Si", 0.1667, 0.8356, 0.6237], ["Si", 0.0013, 0.0031, 0.6236], ["Si", 0.1683, 0.3352, 0.6241], ["Si", 0.3354, 0.6742, 0.6232], ["Si", 0.3332, 0.1681, 0.6241], ["Si", 0.5004, 0.5046, 0.6238], ["Si", 0.6693, 0.8368, 0.6244], ["Si", 0.5005, 0.0035, 0.6245], ["Si", 0.67, 0.337, 0.6245], ["Si", 0.8337, 0.6679, 0.6242], ["Si", 0.8331, 0.1681, 0.6241], ["C", 0.1665, 0.6698, 0.6094], ["C", 0.3337, 0.0022, 0.6098], ["C", 0.1676, 0.1682, 0.6097], ["C", 0.334, 0.5033, 0.6098], ["C", 0.5044, 0.8393, 0.6098], ["C", 0.5012, 0.336, 0.6107], ["C", 0.6678, 0.669, 0.61], ["C", 0.8352, 0.0026, 0.6097], ["C", 0.6674, 0.17, 0.6101], ["C", 0.8342, 0.5024, 0.6099], ["C", 0.9993, 0.8351, 0.61], ["C", 0.001, 0.335, 0.6105], ["Si", 0.1663, 0.6671, 0.5668], ["Si", 0.3334, 0.0002, 0.5668], ["Si", 0.1667, 0.1668, 0.5667], ["Si", 0.3333, 0.5004, 0.5668], ["Si", 0.501, 0.8346, 0.5669], ["Si", 0.5003, 0.3337, 0.5671], ["Si", 0.6668, 0.667, 0.5669], ["Si", 0.8335, 0.0004, 0.5668], ["Si", 0.6667, 0.1672, 0.567], ["Si", 0.8334, 0.5003, 0.5669], ["Si", 0.9997, 0.8334, 0.5668], ["Si", 0.0002, 0.3337, 0.5671], ["C", 0.1667, 0.5, 0.5526], ["C", 0.3333, 0.8333, 0.5526], ["C", 0.1667, 1.0, 0.5526], ["C", 0.3333, 0.3333, 0.5526], ["C", 0.5, 0.6667, 0.5526], ["C", 0.5, 0.1667, 0.5526], ["C", 0.6667, 0.5, 0.5526], ["C", 0.8333, 0.8333, 0.5526], ["C", 0.6667, 1.0, 0.5526], ["C", 0.8333, 0.3333, 0.5526], ["C", 0.0, 0.6667, 0.5526], ["C", 0.0, 0.1667, 0.5526], ["Si", 0.1667, 0.5, 0.5095], ["Si", 0.3333, 0.8333, 0.5095], ["Si", 0.1667, 1.0, 0.5095], ["Si", 0.3333, 0.3333, 0.5095], ["Si", 0.5, 0.6667, 0.5095], ["Si", 0.5, 0.1667, 0.5095], ["Si", 0.6667, 0.5, 0.5095], ["Si", 0.8333, 0.8333, 0.5095], ["Si", 0.6667, 1.0, 0.5095], ["Si", 0.8333, 0.3333, 0.5095], ["Si", 0.0, 0.6667, 0.5095], ["Si", 0.0, 0.1667, 0.5095], ["C", 0.1667, 0.6667, 0.4951], ["C", 0.3333, 0.0, 0.4951], ["C", 0.1667, 0.1667, 0.4951], ["C", 0.3333, 0.5, 0.4951], ["C", 0.5, 0.8333, 0.4951], ["C", 0.5, 0.3333, 0.4951], ["C", 0.6667, 0.6667, 0.4951], ["C", 0.8333, 0.0, 0.4951], ["C", 0.6667, 0.1667, 0.4951], ["C", 0.8333, 0.5, 0.4951], ["C", 0.0, 0.8333, 0.4951], ["C", 0.0, 0.3333, 0.4951], ["Si", 0.1667, 0.6667, 0.4521], ["Si", 0.3333, 0.0, 0.4521], ["Si", 0.1667, 0.1667, 0.4521], ["Si", 0.3333, 0.5, 0.4521], ["Si", 0.5, 0.8333, 0.4521], ["Si", 0.5, 0.3333, 0.4521], ["Si", 0.6667, 0.6667, 0.4521], ["Si", 0.8333, 0.0, 0.4521], ["Si", 0.6667, 0.1667, 0.4521], ["Si", 0.8333, 0.5, 0.4521], ["Si", 0.0, 0.8333, 0.4521], ["Si", 0.0, 0.3333, 0.4521], ["C", 1.0, 0.5, 0.4379], ["C", 0.1667, 0.8333, 0.4379], ["C", 0.0, 0.0, 0.4379], ["C", 0.1667, 0.3333, 0.4379], ["C", 0.3333, 0.6667, 0.4379], ["C", 0.3333, 0.1667, 0.4379], ["C", 0.5, 0.5, 0.4379], ["C", 0.6667, 0.8333, 0.4379], ["C", 0.5, 1.0, 0.4379], ["C", 0.6667, 0.3333, 0.4379], ["C", 0.8333, 0.6667, 0.4379], ["C", 0.8333, 0.1667, 0.4379], ["Si", 1.0, 0.5, 0.3948], ["Si", 0.1667, 0.8333, 0.3948], ["Si", 0.0, 0.0, 0.3948], ["Si", 0.1667, 0.3333, 0.3948], ["Si", 0.3333, 0.6667, 0.3948], ["Si", 0.3333, 0.1667, 0.3948], ["Si", 0.5, 0.5, 0.3948], ["Si", 0.6667, 0.8333, 0.3948], ["Si", 0.5, 1.0, 0.3948], ["Si", 0.6667, 0.3333, 0.3948], ["Si", 0.8333, 0.6667, 0.3948], ["Si", 0.8333, 0.1667, 0.3948], ["C", 0.1667, 0.6667, 0.3804], ["C", 0.3333, 0.0, 0.3804], ["C", 0.1667, 0.1667, 0.3804], ["C", 0.3333, 0.5, 0.3804], ["C", 0.5, 0.8333, 0.3804], ["C", 0.5, 0.3333, 0.3804], ["C", 0.6667, 0.6667, 0.3804], ["C", 0.8333, 0.0, 0.3804], ["C", 0.6667, 0.1667, 0.3804], ["C", 0.8333, 0.5, 0.3804], ["C", 0.0, 0.8333, 0.3804], ["C", 0.0, 0.3333, 0.3804], ["H", 0.1667, 0.6667, 0.356], ["H", 0.3333, 0.0, 0.356], ["H", 0.1667, 0.1667, 0.356], ["H", 0.3333, 0.5, 0.356], ["H", 0.5, 0.8333, 0.356], ["H", 0.5, 0.3333, 0.356], ["H", 0.6667, 0.6667, 0.356], ["H", 0.8333, 0.0, 0.356], ["H", 0.6667, 0.1667, 0.356], ["H", 0.8333, 0.5, 0.356], ["H", 0.0, 0.8333, 0.356], ["H", 0.0, 0.3333, 0.356], ["Si", 0.9859, 0.4921, 0.0007], ["Si", 0.1647, 0.8321, 0.9991], ["Si", 0.999, 0.001, 0.9988], ["Si", 0.1661, 0.3486, 0.0005], ["Si", 0.3391, 0.6726, 0.0], ["Si", 0.3353, 0.17, 0.9998], ["Si", 0.4977, 0.4999, 0.998], ["Si", 0.6685, 0.8369, 0.9981], ["Si", 0.5031, 0.0037, 0.9994], ["Si", 0.6641, 0.3386, 0.9998], ["Si", 0.833, 0.6694, 0.9984], ["Si", 0.8363, 0.1667, 0.9999], ["C", 0.1636, 0.6639, 0.0127], ["C", 0.333, 0.0003, 0.0132], ["C", 0.1664, 0.1726, 0.012], ["C", 0.3366, 0.5062, 0.0146], ["C", 0.5035, 0.8386, 0.0141], ["C", 0.498, 0.3349, 0.0145], ["C", 0.6651, 0.6684, 0.0125], ["C", 0.8342, 0.0001, 0.0139], ["C", 0.6689, 0.1709, 0.0133], ["C", 0.8281, 0.5028, 0.0149], ["C", 0.0012, 0.8364, 0.0135], ["C", 0.9961, 0.3331, 0.0156], ["Si", 0.166, 0.6661, 0.0567], ["Si", 0.3332, 0.9999, 0.0569], ["Si", 0.1665, 0.1677, 0.0565], ["Si", 0.3344, 0.5013, 0.0573], ["Si", 0.501, 0.8342, 0.0571], ["Si", 0.4998, 0.3339, 0.0573], ["Si", 0.6662, 0.6669, 0.0563], ["Si", 0.8335, 0.9996, 0.0571], ["Si", 0.6672, 0.1675, 0.0569], ["Si", 0.8321, 0.5006, 0.0574], ["Si", 0.0001, 0.8339, 0.0569], ["Si", 0.9991, 0.333, 0.0579], ["C", 0.1667, 0.5, 0.0716], ["C", 0.3333, 0.8333, 0.0716], ["C", 0.1667, 1.0, 0.0716], ["C", 0.3333, 0.3333, 0.0716], ["C", 0.5, 0.6667, 0.0716], ["C", 0.5, 0.1667, 0.0716], ["C", 0.6667, 0.5, 0.0716], ["C", 0.8333, 0.8333, 0.0716], ["C", 0.6667, 1.0, 0.0716], ["C", 0.8333, 0.3333, 0.0716], ["C", 0.0, 0.6667, 0.0716], ["C", 0.0, 0.1667, 0.0716], ["Si", 0.1667, 0.5, 0.1147], ["Si", 0.3333, 0.8333, 0.1147], ["Si", 0.1667, 1.0, 0.1147], ["Si", 0.3333, 0.3333, 0.1147], ["Si", 0.5, 0.6667, 0.1147], ["Si", 0.5, 0.1667, 0.1147], ["Si", 0.6667, 0.5, 0.1147], ["Si", 0.8333, 0.8333, 0.1147], ["Si", 0.6667, 1.0, 0.1147], ["Si", 0.8333, 0.3333, 0.1147], ["Si", 0.0, 0.6667, 0.1147], ["Si", 0.0, 0.1667, 0.1147], ["C", 0.1667, 0.6667, 0.1291], ["C", 0.3333, 0.0, 0.1291], ["C", 0.1667, 0.1667, 0.1291], ["C", 0.3333, 0.5, 0.1291], ["C", 0.5, 0.8333, 0.1291], ["C", 0.5, 0.3333, 0.1291], ["C", 0.6667, 0.6667, 0.1291], ["C", 0.8333, 0.0, 0.1291], ["C", 0.6667, 0.1667, 0.1291], ["C", 0.8333, 0.5, 0.1291], ["C", 0.0, 0.8333, 0.1291], ["C", 0.0, 0.3333, 0.1291], ["Si", 0.1667, 0.6667, 0.172], ["Si", 0.3333, 0.0, 0.172], ["Si", 0.1667, 0.1667, 0.172], ["Si", 0.3333, 0.5, 0.172], ["Si", 0.5, 0.8333, 0.172], ["Si", 0.5, 0.3333, 0.172], ["Si", 0.6667, 0.6667, 0.172], ["Si", 0.8333, 0.0, 0.172], ["Si", 0.6667, 0.1667, 0.172], ["Si", 0.8333, 0.5, 0.172], ["Si", 0.0, 0.8333, 0.172], ["Si", 0.0, 0.3333, 0.172], ["C", 1.0, 0.5, 0.1863], ["C", 0.1667, 0.8333, 0.1863], ["C", 0.0, 0.0, 0.1863], ["C", 0.1667, 0.3333, 0.1863], ["C", 0.3333, 0.6667, 0.1863], ["C", 0.3333, 0.1667, 0.1863], ["C", 0.5, 0.5, 0.1863], ["C", 0.6667, 0.8333, 0.1863], ["C", 0.5, 1.0, 0.1863], ["C", 0.6667, 0.3333, 0.1863], ["C", 0.8333, 0.6667, 0.1863], ["C", 0.8333, 0.1667, 0.1863], ["Si", 1.0, 0.5, 0.2294], ["Si", 0.1667, 0.8333, 0.2294], ["Si", 0.0, 0.0, 0.2294], ["Si", 0.1667, 0.3333, 0.2294], ["Si", 0.3333, 0.6667, 0.2294], ["Si", 0.3333, 0.1667, 0.2294], ["Si", 0.5, 0.5, 0.2294], ["Si", 0.6667, 0.8333, 0.2294], ["Si", 0.5, 1.0, 0.2294], ["Si", 0.6667, 0.3333, 0.2294], ["Si", 0.8333, 0.6667, 0.2294], ["Si", 0.8333, 0.1667, 0.2294], ["C", 0.1667, 0.6667, 0.2437], ["C", 0.3333, 0.0, 0.2437], ["C", 0.1667, 0.1667, 0.2437], ["C", 0.3333, 0.5, 0.2437], ["C", 0.5, 0.8333, 0.2437], ["C", 0.5, 0.3333, 0.2437], ["C", 0.6667, 0.6667, 0.2437], ["C", 0.8333, 0.0, 0.2437], ["C", 0.6667, 0.1667, 0.2437], ["C", 0.8333, 0.5, 0.2437], ["C", 0.0, 0.8333, 0.2437], ["C", 0.0, 0.3333, 0.2437], ["H", 0.1667, 0.6667, 0.2681], ["H", 0.3333, 0.0, 0.2681], ["H", 0.1667, 0.1667, 0.2681], ["H", 0.3333, 0.5, 0.2681], ["H", 0.5, 0.8333, 0.2681], ["H", 0.5, 0.3333, 0.2681], ["H", 0.6667, 0.6667, 0.2681], ["H", 0.8333, 0.0, 0.2681], ["H", 0.6667, 0.1667, 0.2681], ["H", 0.8333, 0.5, 0.2681], ["H", 0.0, 0.8333, 0.2681], ["H", 0.0, 0.3333, 0.2681], ["O", 0.5135, 0.1794, 0.9125], ["O", 0.3787, 0.1986, 0.8379], ["O", 0.8358, 0.3466, 0.721], ["Y", 0.1782, 0.2181, 0.939], ["O", 0.5085, 0.4201, 0.7731], ["O", 0.5182, 0.6933, 0.9004], ["O", 0.6548, 0.3379, 0.9622], ["Sc", 0.6538, 0.6771, 0.6929], ["O", 0.6918, 0.0003, 0.7212], ["O", 0.0132, 0.1698, 0.9027], ["O", 0.8471, 0.8451, 0.9042], ["O", 0.9287, 0.7201, 0.7813], ["Sc", 0.1482, 0.6766, 0.7467], ["O", 0.0153, 0.5303, 0.847], ["O", 0.1646, 0.8276, 0.9609], ["O", 0.0559, 0.5371, 0.7815], ["O", 0.8361, 0.6692, 0.6623], ["O", 0.3384, 0.687, 0.6593], ["O", 0.504, 0.5105, 0.6618], ["Y", 0.5693, 0.4104, 0.8257], ["O", 0.9965, 0.0014, 0.9603], ["Sc", 0.8368, 0.4996, 0.8787], ["Sc", 0.1986, 0.5334, 0.8116], ["O", 0.8195, 0.1534, 0.6613], ["O", 0.3358, 0.32, 0.9017], ["Y", 0.8906, 0.8468, 0.8222], ["Sc", 0.4011, 0.2269, 0.7531], ["O", 0.3458, 0.8465, 0.9083], ["O", 0.7049, 0.8455, 0.8428], ["Sc", 0.0069, 0.3288, 0.8781], ["Sc", 0.4333, 0.5628, 0.7633], ["O", 0.6588, 0.7057, 0.7726], ["Y", 0.1886, 0.7462, 0.87], ["O", 0.4941, 0.9893, 0.8322], ["Sc", 0.5026, 0.3438, 0.6882], ["O", 0.8451, 0.6783, 0.9618], ["Sc", 0.9987, 0.832, 0.6895], ["O", 0.6293, 0.9559, 0.7843], ["Sc", 0.8369, 0.0019, 0.9284], ["O", 0.2314, 0.412, 0.7789], ["O", 0.3785, 0.7064, 0.7824], ["Y", 0.0885, 0.1988, 0.8002], ["Sc", 0.5233, 0.8086, 0.8228], ["O", 0.5095, 0.009, 0.9615], ["Sc", 0.7305, 0.5699, 0.7592], ["O", 0.2269, 0.1101, 0.7789], ["Sc", 0.8678, 0.5071, 0.6933], ["O", 0.3255, 0.6811, 0.8438], ["O", 0.3326, 0.1717, 0.6619], ["Sc", 0.752, 0.9116, 0.7569], ["O", 0.1618, 0.9963, 0.7146], ["O", 0.9568, 0.468, 0.9644], ["O", 0.3355, 0.8358, 0.7217], ["Sc", 0.9948, 0.3332, 0.7435], ["O", 0.1774, 0.331, 0.6613], ["O", 0.1575, 0.5012, 0.8983], ["O", 0.8395, 0.159, 0.9622], ["Y", 0.6684, 0.1617, 0.6966], ["Sc", 0.4415, 0.9102, 0.7611], ["Sc", 0.5069, 0.8252, 0.9313], ["O", 0.743, 0.4246, 0.7874], ["O", 0.2329, 0.8644, 0.7747], ["Sc", 0.3383, 0.0038, 0.9345], ["O", 0.4908, 0.6388, 0.7199], ["O", 0.3406, 0.3269, 0.7157], ["O", 0.0053, 0.6617, 0.9041], ["O", 0.4902, 0.1185, 0.7757], ["Sc", 0.7103, 0.2108, 0.9387], ["O", 0.9401, 0.9751, 0.7777], ["Y", 0.5946, 0.119, 0.8742], ["O", 0.6743, 0.3419, 0.6627], ["Sc", 0.3284, 0.9685, 0.6916], ["O", 0.3381, 0.1687, 0.9619], ["O", 0.0194, 0.0602, 0.8388], ["O", 0.0039, 0.0067, 0.6621], ["Y", 0.1411, 0.6007, 0.9396], ["Sc", 0.8392, 0.0126, 0.6905], ["Y", 0.2968, 0.5293, 0.6915], ["O", 0.6607, 0.5024, 0.8946], ["O", 0.1518, 0.3607, 0.8422], ["Sc", 0.921, 0.5629, 0.8099], ["O", 0.7033, 0.3037, 0.8426], ["Sc", 0.1676, 0.1785, 0.6929], ["O", 0.1571, 0.8964, 0.8411], ["Y", 0.699, 0.1897, 0.799], ["O", 0.1633, 0.8471, 0.6612], ["O", 0.6712, 0.0208, 0.9103], ["Y", 0.3478, 0.5096, 0.8761], ["Y", 0.1892, 0.1142, 0.8702], ["O", 0.4778, 0.1678, 0.7134], ["O", 0.1468, 0.5154, 0.7242], ["O", 0.5087, 0.5609, 0.8411], ["Sc", 0.6816, 0.6998, 0.8776], ["O", 0.9964, 0.5051, 0.6613], ["O", 0.906, 0.2243, 0.7819], ["Sc", 0.0788, 0.9169, 0.7593], ["O", 0.1705, 0.9923, 0.9109], ["O", 0.9949, 0.6876, 0.7199], ["Sc", 0.5293, 0.3782, 0.9286], ["O", 0.6773, 0.5096, 0.7129], ["O", 0.8073, 0.6213, 0.8423], ["Sc", 0.9817, 0.8099, 0.931], ["O", 0.8351, 0.8416, 0.7145], ["O", 0.0053, 0.177, 0.7158], ["O", 0.6735, 0.8526, 0.9606], ["O", 0.8198, 0.3127, 0.8977], ["O", 0.4951, 0.0127, 0.6617], ["O", 0.1635, 0.3778, 0.9641], ["Sc", 0.3235, 0.0202, 0.8126], ["O", 0.3521, 0.6875, 0.9626], ["O", 0.4871, 0.4816, 0.9612], ["O", 0.6838, 0.8376, 0.6617]]}, "structure_after_r2scan": {"lattice_angstrom": [[9.228, 5.328, 0.0], [-9.228, 5.328, 0.0], [0.0, 0.0, 43.907]], "sites_fractional": [["Si", 0.0034, 0.5022, 0.625], ["Si", 0.1686, 0.8346, 0.6235], ["Si", 0.0022, 0.0021, 0.6237], ["Si", 0.1689, 0.3344, 0.6243], ["Si", 0.336, 0.6741, 0.6235], ["Si", 0.3341, 0.1667, 0.6243], ["Si", 0.5009, 0.5026, 0.6239], ["Si", 0.6702, 0.8352, 0.6245], ["Si", 0.5023, 0.0027, 0.6247], ["Si", 0.6712, 0.3355, 0.6247], ["Si", 0.8348, 0.6662, 0.6242], ["Si", 0.8342, 0.1666, 0.6245], ["C", 0.1672, 0.6686, 0.6094], ["C", 0.3352, 0.0015, 0.6099], ["C", 0.1686, 0.1676, 0.61], ["C", 0.3348, 0.5029, 0.6102], ["C", 0.5053, 0.8381, 0.61], ["C", 0.5022, 0.3348, 0.611], ["C", 0.6684, 0.6674, 0.6102], ["C", 0.8359, 0.0014, 0.6099], ["C", 0.6688, 0.1689, 0.6103], ["C", 0.8354, 0.5011, 0.6102], ["C", 0.0004, 0.8342, 0.6102], ["C", 0.0016, 0.3339, 0.6107], ["Si", 0.1664, 0.6668, 0.5668], ["Si", 0.3337, 0.0001, 0.5669], ["Si", 0.1668, 0.1666, 0.5668], ["Si", 0.3334, 0.5004, 0.567], ["Si", 0.5013, 0.8345, 0.567], ["Si", 0.5004, 0.3334, 0.5672], ["Si", 0.6668, 0.6667, 0.5669], ["Si", 0.8337, 0.0002, 0.5669], ["Si", 0.667, 0.167, 0.5671], ["Si", 0.8336, 0.5, 0.567], ["Si", 0.9997, 0.8332, 0.5668], ["Si", 0.0002, 0.3334, 0.5673], ["C", 0.1667, 0.5, 0.5526], ["C", 0.3333, 0.8333, 0.5526], ["C", 0.1667, 1.0, 0.5526], ["C", 0.3333, 0.3333, 0.5526], ["C", 0.5, 0.6667, 0.5526], ["C", 0.5, 0.1667, 0.5526], ["C", 0.6667, 0.5, 0.5526], ["C", 0.8333, 0.8333, 0.5526], ["C", 0.6667, 1.0, 0.5526], ["C", 0.8333, 0.3333, 0.5526], ["C", 0.0, 0.6667, 0.5526], ["C", 0.0, 0.1667, 0.5526], ["Si", 0.1667, 0.5, 0.5095], ["Si", 0.3333, 0.8333, 0.5095], ["Si", 0.1667, 1.0, 0.5095], ["Si", 0.3333, 0.3333, 0.5095], ["Si", 0.5, 0.6667, 0.5095], ["Si", 0.5, 0.1667, 0.5095], ["Si", 0.6667, 0.5, 0.5095], ["Si", 0.8333, 0.8333, 0.5095], ["Si", 0.6667, 1.0, 0.5095], ["Si", 0.8333, 0.3333, 0.5095], ["Si", 0.0, 0.6667, 0.5095], ["Si", 0.0, 0.1667, 0.5095], ["C", 0.1667, 0.6667, 0.4951], ["C", 0.3333, 0.0, 0.4951], ["C", 0.1667, 0.1667, 0.4951], ["C", 0.3333, 0.5, 0.4951], ["C", 0.5, 0.8333, 0.4951], ["C", 0.5, 0.3333, 0.4951], ["C", 0.6667, 0.6667, 0.4951], ["C", 0.8333, 0.0, 0.4951], ["C", 0.6667, 0.1667, 0.4951], ["C", 0.8333, 0.5, 0.4951], ["C", 0.0, 0.8333, 0.4951], ["C", 0.0, 0.3333, 0.4951], ["Si", 0.1667, 0.6667, 0.4521], ["Si", 0.3333, 0.0, 0.4521], ["Si", 0.1667, 0.1667, 0.4521], ["Si", 0.3333, 0.5, 0.4521], ["Si", 0.5, 0.8333, 0.4521], ["Si", 0.5, 0.3333, 0.4521], ["Si", 0.6667, 0.6667, 0.4521], ["Si", 0.8333, 0.0, 0.4521], ["Si", 0.6667, 0.1667, 0.4521], ["Si", 0.8333, 0.5, 0.4521], ["Si", 0.0, 0.8333, 0.4521], ["Si", 0.0, 0.3333, 0.4521], ["C", 1.0, 0.5, 0.4379], ["C", 0.1667, 0.8333, 0.4379], ["C", 0.0, 0.0, 0.4379], ["C", 0.1667, 0.3333, 0.4379], ["C", 0.3333, 0.6667, 0.4379], ["C", 0.3333, 0.1667, 0.4379], ["C", 0.5, 0.5, 0.4379], ["C", 0.6667, 0.8333, 0.4379], ["C", 0.5, 1.0, 0.4379], ["C", 0.6667, 0.3333, 0.4379], ["C", 0.8333, 0.6667, 0.4379], ["C", 0.8333, 0.1667, 0.4379], ["Si", 1.0, 0.5, 0.3948], ["Si", 0.1667, 0.8333, 0.3948], ["Si", 0.0, 0.0, 0.3948], ["Si", 0.1667, 0.3333, 0.3948], ["Si", 0.3333, 0.6667, 0.3948], ["Si", 0.3333, 0.1667, 0.3948], ["Si", 0.5, 0.5, 0.3948], ["Si", 0.6667, 0.8333, 0.3948], ["Si", 0.5, 1.0, 0.3948], ["Si", 0.6667, 0.3333, 0.3948], ["Si", 0.8333, 0.6667, 0.3948], ["Si", 0.8333, 0.1667, 0.3948], ["C", 0.1667, 0.6667, 0.3804], ["C", 0.3333, 0.0, 0.3804], ["C", 0.1667, 0.1667, 0.3804], ["C", 0.3333, 0.5, 0.3804], ["C", 0.5, 0.8333, 0.3804], ["C", 0.5, 0.3333, 0.3804], ["C", 0.6667, 0.6667, 0.3804], ["C", 0.8333, 0.0, 0.3804], ["C", 0.6667, 0.1667, 0.3804], ["C", 0.8333, 0.5, 0.3804], ["C", 0.0, 0.8333, 0.3804], ["C", 0.0, 0.3333, 0.3804], ["H", 0.1667, 0.6667, 0.356], ["H", 0.3333, 0.0, 0.356], ["H", 0.1667, 0.1667, 0.356], ["H", 0.3333, 0.5, 0.356], ["H", 0.5, 0.8333, 0.356], ["H", 0.5, 0.3333, 0.356], ["H", 0.6667, 0.6667, 0.356], ["H", 0.8333, 0.0, 0.356], ["H", 0.6667, 0.1667, 0.356], ["H", 0.8333, 0.5, 0.356], ["H", 0.0, 0.8333, 0.356], ["H", 0.0, 0.3333, 0.356], ["Si", 0.9861, 0.4899, 0.0014], ["Si", 0.1619, 0.8265, 0.9995], ["Si", 0.9955, 0.9951, 0.9994], ["Si", 0.1642, 0.3426, 0.0002], ["Si", 0.3357, 0.6671, 0.0009], ["Si", 0.3338, 0.1651, 0.9999], ["Si", 0.4962, 0.4949, 0.9984], ["Si", 0.6653, 0.8313, 0.999], ["Si", 0.5, 0.998, 0.9997], ["Si", 0.663, 0.3329, 0.9999], ["Si", 0.8306, 0.6643, 0.9992], ["Si", 0.8337, 0.1627, 1.0], ["C", 0.1624, 0.6607, 0.0136], ["C", 0.3307, 0.9959, 0.0133], ["C", 0.1647, 0.1678, 0.012], ["C", 0.3343, 0.501, 0.0146], ["C", 0.5008, 0.8337, 0.0144], ["C", 0.4971, 0.3303, 0.0145], ["C", 0.6632, 0.664, 0.013], ["C", 0.8317, 0.9963, 0.0142], ["C", 0.6665, 0.1659, 0.0134], ["C", 0.8264, 0.4982, 0.0152], ["C", 0.9991, 0.8318, 0.0139], ["C", 0.9951, 0.3293, 0.0155], ["Si", 0.1657, 0.6654, 0.057], ["Si", 0.3328, 0.9991, 0.0569], ["Si", 0.1662, 0.167, 0.0565], ["Si", 0.3339, 0.5003, 0.0573], ["Si", 0.5005, 0.8335, 0.0573], ["Si", 0.4997, 0.3331, 0.0572], ["Si", 0.6657, 0.666, 0.0565], ["Si", 0.833, 0.9991, 0.0571], ["Si", 0.6668, 0.1667, 0.0569], ["Si", 0.8315, 0.4996, 0.0575], ["Si", 0.9998, 0.8331, 0.057], ["Si", 0.9989, 0.3323, 0.0577], ["C", 0.1667, 0.5, 0.0716], ["C", 0.3333, 0.8333, 0.0716], ["C", 0.1667, 1.0, 0.0716], ["C", 0.3333, 0.3333, 0.0716], ["C", 0.5, 0.6667, 0.0716], ["C", 0.5, 0.1667, 0.0716], ["C", 0.6667, 0.5, 0.0716], ["C", 0.8333, 0.8333, 0.0716], ["C", 0.6667, 1.0, 0.0716], ["C", 0.8333, 0.3333, 0.0716], ["C", 0.0, 0.6667, 0.0716], ["C", 0.0, 0.1667, 0.0716], ["Si", 0.1667, 0.5, 0.1147], ["Si", 0.3333, 0.8333, 0.1147], ["Si", 0.1667, 1.0, 0.1147], ["Si", 0.3333, 0.3333, 0.1147], ["Si", 0.5, 0.6667, 0.1147], ["Si", 0.5, 0.1667, 0.1147], ["Si", 0.6667, 0.5, 0.1147], ["Si", 0.8333, 0.8333, 0.1147], ["Si", 0.6667, 1.0, 0.1147], ["Si", 0.8333, 0.3333, 0.1147], ["Si", 0.0, 0.6667, 0.1147], ["Si", 0.0, 0.1667, 0.1147], ["C", 0.1667, 0.6667, 0.1291], ["C", 0.3333, 0.0, 0.1291], ["C", 0.1667, 0.1667, 0.1291], ["C", 0.3333, 0.5, 0.1291], ["C", 0.5, 0.8333, 0.1291], ["C", 0.5, 0.3333, 0.1291], ["C", 0.6667, 0.6667, 0.1291], ["C", 0.8333, 0.0, 0.1291], ["C", 0.6667, 0.1667, 0.1291], ["C", 0.8333, 0.5, 0.1291], ["C", 0.0, 0.8333, 0.1291], ["C", 0.0, 0.3333, 0.1291], ["Si", 0.1667, 0.6667, 0.172], ["Si", 0.3333, 0.0, 0.172], ["Si", 0.1667, 0.1667, 0.172], ["Si", 0.3333, 0.5, 0.172], ["Si", 0.5, 0.8333, 0.172], ["Si", 0.5, 0.3333, 0.172], ["Si", 0.6667, 0.6667, 0.172], ["Si", 0.8333, 0.0, 0.172], ["Si", 0.6667, 0.1667, 0.172], ["Si", 0.8333, 0.5, 0.172], ["Si", 0.0, 0.8333, 0.172], ["Si", 0.0, 0.3333, 0.172], ["C", 1.0, 0.5, 0.1863], ["C", 0.1667, 0.8333, 0.1863], ["C", 0.0, 0.0, 0.1863], ["C", 0.1667, 0.3333, 0.1863], ["C", 0.3333, 0.6667, 0.1863], ["C", 0.3333, 0.1667, 0.1863], ["C", 0.5, 0.5, 0.1863], ["C", 0.6667, 0.8333, 0.1863], ["C", 0.5, 1.0, 0.1863], ["C", 0.6667, 0.3333, 0.1863], ["C", 0.8333, 0.6667, 0.1863], ["C", 0.8333, 0.1667, 0.1863], ["Si", 1.0, 0.5, 0.2294], ["Si", 0.1667, 0.8333, 0.2294], ["Si", 0.0, 0.0, 0.2294], ["Si", 0.1667, 0.3333, 0.2294], ["Si", 0.3333, 0.6667, 0.2294], ["Si", 0.3333, 0.1667, 0.2294], ["Si", 0.5, 0.5, 0.2294], ["Si", 0.6667, 0.8333, 0.2294], ["Si", 0.5, 1.0, 0.2294], ["Si", 0.6667, 0.3333, 0.2294], ["Si", 0.8333, 0.6667, 0.2294], ["Si", 0.8333, 0.1667, 0.2294], ["C", 0.1667, 0.6667, 0.2437], ["C", 0.3333, 0.0, 0.2437], ["C", 0.1667, 0.1667, 0.2437], ["C", 0.3333, 0.5, 0.2437], ["C", 0.5, 0.8333, 0.2437], ["C", 0.5, 0.3333, 0.2437], ["C", 0.6667, 0.6667, 0.2437], ["C", 0.8333, 0.0, 0.2437], ["C", 0.6667, 0.1667, 0.2437], ["C", 0.8333, 0.5, 0.2437], ["C", 0.0, 0.8333, 0.2437], ["C", 0.0, 0.3333, 0.2437], ["H", 0.1667, 0.6667, 0.2681], ["H", 0.3333, 0.0, 0.2681], ["H", 0.1667, 0.1667, 0.2681], ["H", 0.3333, 0.5, 0.2681], ["H", 0.5, 0.8333, 0.2681], ["H", 0.5, 0.3333, 0.2681], ["H", 0.6667, 0.6667, 0.2681], ["H", 0.8333, 0.0, 0.2681], ["H", 0.6667, 0.1667, 0.2681], ["H", 0.8333, 0.5, 0.2681], ["H", 0.0, 0.8333, 0.2681], ["H", 0.0, 0.3333, 0.2681], ["O", 0.5057, 0.1591, 0.9121], ["O", 0.3422, 0.1765, 0.836], ["O", 0.8532, 0.3489, 0.7209], ["Y", 0.1698, 0.1993, 0.9389], ["O", 0.481, 0.3948, 0.7725], ["O", 0.4976, 0.6612, 0.9021], ["O", 0.6516, 0.3246, 0.9622], ["Sc", 0.6623, 0.6716, 0.6913], ["O", 0.6931, 0.996, 0.7202], ["O", 0.0029, 0.1484, 0.9026], ["O", 0.8343, 0.826, 0.9056], ["O", 0.8997, 0.6938, 0.7794], ["Sc", 0.1506, 0.6613, 0.7467], ["O", 0.0023, 0.5033, 0.8442], ["O", 0.1598, 0.8169, 0.9614], ["O", 0.0394, 0.5156, 0.7794], ["O", 0.8373, 0.6657, 0.6625], ["O", 0.3386, 0.6894, 0.6597], ["O", 0.5032, 0.5059, 0.6622], ["Y", 0.5445, 0.3748, 0.8246], ["O", 0.9888, 0.9904, 0.9611], ["Sc", 0.8262, 0.4821, 0.8784], ["Sc", 0.1618, 0.4912, 0.8131], ["O", 0.8229, 0.1511, 0.6618], ["O", 0.3278, 0.2976, 0.9024], ["Y", 0.828, 0.8036, 0.8175], ["Sc", 0.375, 0.1996, 0.7522], ["O", 0.3383, 0.8293, 0.9082], ["O", 0.668, 0.8212, 0.8448], ["Sc", 0.9915, 0.3038, 0.8788], ["Sc", 0.3935, 0.5328, 0.7605], ["O", 0.6327, 0.6809, 0.778], ["Y", 0.1833, 0.7173, 0.8698], ["O", 0.4653, 0.9555, 0.8314], ["Sc", 0.5019, 0.3359, 0.6886], ["O", 0.84, 0.6697, 0.9627], ["Sc", 0.0055, 0.8297, 0.6884], ["O", 0.6141, 0.9373, 0.7829], ["Sc", 0.8292, 0.9848, 0.9298], ["O", 0.2044, 0.3781, 0.7802], ["O", 0.3558, 0.6849, 0.7802], ["Y", 0.0636, 0.159, 0.8007], ["Sc", 0.4982, 0.7835, 0.8206], ["O", 0.5032, 0.9985, 0.9618], ["Sc", 0.6968, 0.5411, 0.7598], ["O", 0.1996, 0.0782, 0.7778], ["Sc", 0.8697, 0.5041, 0.6933], ["O", 0.3084, 0.6401, 0.8421], ["O", 0.3338, 0.1684, 0.6622], ["Sc", 0.7177, 0.872, 0.7536], ["O", 0.1645, 0.9936, 0.7144], ["O", 0.9593, 0.4692, 0.9651], ["O", 0.3356, 0.8314, 0.7221], ["Sc", 0.0051, 0.327, 0.7463], ["O", 0.1791, 0.3314, 0.6616], ["O", 0.1463, 0.4806, 0.8971], ["O", 0.8323, 0.151, 0.9622], ["Y", 0.6758, 0.1631, 0.6969], ["Sc", 0.4239, 0.8971, 0.7626], ["Sc", 0.4991, 0.8052, 0.9318], ["O", 0.7229, 0.402, 0.7875], ["O", 0.2099, 0.8391, 0.7751], ["Sc", 0.3293, 0.988, 0.9347], ["O", 0.5096, 0.6428, 0.7208], ["O", 0.3405, 0.3245, 0.7158], ["O", 0.999, 0.6417, 0.9035], ["O", 0.4707, 0.1027, 0.7768], ["Sc", 0.6951, 0.19, 0.938], ["O", 0.9083, 0.9473, 0.7748], ["Y", 0.5761, 0.0833, 0.8743], ["O", 0.6763, 0.3398, 0.6631], ["Sc", 0.3326, 0.9636, 0.6913], ["O", 0.337, 0.1608, 0.9619], ["O", 0.9856, 0.0058, 0.8369], ["O", 0.006, 0.0041, 0.6622], ["Y", 0.1388, 0.5827, 0.939], ["Sc", 0.842, 0.0092, 0.6908], ["Y", 0.3116, 0.5314, 0.6901], ["O", 0.662, 0.4899, 0.8975], ["O", 0.1285, 0.3202, 0.8432], ["Sc", 0.9056, 0.5465, 0.808], ["O", 0.6738, 0.2673, 0.8422], ["Sc", 0.167, 0.1759, 0.6923], ["O", 0.1614, 0.8802, 0.8457], ["Y", 0.6861, 0.1713, 0.7981], ["O", 0.1671, 0.8447, 0.661], ["O", 0.6614, 0.9997, 0.9109], ["Y", 0.3337, 0.4761, 0.8757], ["Y", 0.1561, 0.0765, 0.8698], ["O", 0.4794, 0.1622, 0.714], ["O", 0.1893, 0.5075, 0.7297], ["O", 0.508, 0.53, 0.845], ["Sc", 0.6653, 0.6768, 0.8798], ["O", 0.0008, 0.5047, 0.6617], ["O", 0.8996, 0.216, 0.7842], ["Sc", 0.0509, 0.888, 0.7571], ["O", 0.1589, 0.9802, 0.9131], ["O", 0.0059, 0.6865, 0.719], ["Sc", 0.52, 0.3615, 0.9299], ["O", 0.678, 0.5005, 0.713], ["O", 0.7991, 0.6011, 0.8416], ["Sc", 0.9734, 0.7894, 0.9309], ["O", 0.8377, 0.8334, 0.7146], ["O", 0.0082, 0.1703, 0.7167], ["O", 0.6664, 0.8418, 0.9614], ["O", 0.8072, 0.2914, 0.8967], ["O", 0.5005, 0.0136, 0.662], ["O", 0.1605, 0.366, 0.9635], ["Sc", 0.299, 0.9957, 0.8132], ["O", 0.3454, 0.6788, 0.9634], ["O", 0.4864, 0.4738, 0.9617], ["O", 0.6862, 0.8343, 0.6619]]}, "definitions": "The barrier for holes is the channel's valence edge less the insulator's, and that for electrons is the insulator's conduction edge less the channel's. By our own rule, the glass's valence edge passes over one filled level for every 20 anions, which in oxides usually puts it 0.2 to 0.7 eV under the highest, and with nitrogen can put it further. Its conduction edge passes over up to as many empty levels that are spread over fewer than ten atoms.", "run_times": ["r²SCAN and HSE06 on the channel's crystal (8 atoms): 8 s on 16 vCPUs (Intel Xeon).", "melt, quench and vibrations of the glass with PET-MAD, 6 runs (100 atoms): 2,417 to 2,823 s each on 4 vCPUs (AMD EPYC).", "r²SCAN relaxation of the glass in the DFT code, 6 runs (100 atoms): 148 to 355 s each on 16 vCPUs (AMD EPYC, Intel Xeon).", "levels of the glass in the DFT code, once with HSE06 and twice with dielectric-dependent PBE0, 6 runs (100 atoms): 226 to 537 s each on 16 vCPUs (AMD EPYC, Intel Xeon).", "melt and quench of the insulator on the channel with PET-MAD, 10 runs (280 atoms): 1,097 to 1,661 s each on 16 vCPUs (AMD EPYC).", "r²SCAN relaxation of the stack in the DFT code, 10 runs (376 atoms): 222 to 621 s each on 16 vCPUs (AMD EPYC, Intel Xeon)."]}